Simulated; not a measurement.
{"formula": "Fe2Pd7", "space_group": "Fmmm", "property": "magnetic moments under pressure", "method": {"name": "r²SCAN, from cells of slightly less and more volume with the shape and atoms relaxed, at 0 K", "program": "dft", "known_error": "In our tests of r²SCAN on three strongly magnetic metals, the net moment's fall with pressure was within 12% of the measured one in two of them, but three times too small in YFe₂, and in 29 crystals whose d ln m/d ln V was 1 or more, another meta-GGA found no magnetic order in half, and typically differed by a factor of two in the rest."}, "notes": ["The remaining notes are on the crystal's structure and ground state.", "r²SCAN can give a metal moments that are too large, or that the real one lacks, and can choose the wrong order."], "structure": {"cell": {"a": 3.957, "b": 11.092, "c": 11.891}, "sites": [["Fe", "8i", 0, 0, 0.3424], ["Pd", "4a", 0, 0, 0], ["Pd", "8h", 0, 0.3344, 0], ["Pd", "16m", 0, 0.1562, 0.1715]], "relaxed_in": "r²SCAN", "starting_structure": "a guess, made by putting other elements into another crystal's structure, and relaxing or resizing it with learned potentials"}, "values": {"log_moment_slope_with_log_volume": 0.06, "hydrostatic_bulk_modulus_GPa": 179}, "ground_state": {"method": "r²SCAN", "program": "dft", "energy_above_hull_meV_per_atom": 0, "magnetic_order": "ferromagnetic"}, "notes_on_the_results": {"notes": ["With 2% less and more volume (steps of 0.02 in ln V), and the shape and atoms relaxed, in the same magnetic order, the pressure changes by +3.78 and −3.39 GPa, which is a bulk modulus of 179 GPa. Each 1% of volume changes a by 0.37%, b by 0.25% and c by 0.37%.", "The integral of the spin density's size, which is 1.12 μB per atom, changes by −0.13% when squeezed and by +0.11% when stretched, so d ln m/d ln V is 0.06. The net moment changes by −0.002 and +0.001 μB per formula unit."]}, "run_times": {"this_property": ["r²SCAN relaxation in a fixed cell, 6 runs (9 atoms, 648 k-points, spin-polarised): from 19 s (1 step) to 37 s (3 steps) on 16 vCPUs (AMD EPYC), summing to 2.9 min."]}}